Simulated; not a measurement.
{"formula": "BaPdCuSn2", "space_group": "I-4m2", "property": "Mössbauer parameters", "of": {"nucleus": "119Sn"}, "method": {"name": "r²SCAN", "program": "dft", "known_error": "In our tests its isomer shifts missed 27 measured ones by 0.12 mm/s on average, and its splittings were typically a quarter off, and too large for tin(II)."}, "notes": ["The parameters are for atoms at rest. Velocities are for the γ ray of 23.87 keV. The splitting has the sign of eQVzz, for the excited level's tabulated quadrupole moment Q of −132 mb (Stone, IAEA, INDC(NDS)-0833, 2021).", "The isomer shift is against CaSnO₃ or SnO₂, from the density at the nucleus by a straight line that is fitted to the measured shifts of 27 sites. How well it ranks similar crystals hasn't been tested.", "Spin–orbit coupling is left out, which can move the gradients at and beside Sn. In our tests it moved some heavy elements' by next to nothing, and Bi's in Bi₂Se₃ by over half."], "structure": {"cell": {"a": 4.742, "c": 10.961}, "sites": [["Ba", "2a", 0, 0, 0], ["Pd", "2c", 0, 0.5, 0.25], ["Cu", "2d", 0, 0.5, 0.75], ["Sn", "4e", 0, 0, 0.3608]], "relaxed_in": "r²SCAN", "starting_structure": "a calculated one from the Alexandria database"}, "values": {"sites": {"Sn": {"isomer_shift_mm_per_s": 1.96, "quadrupole_splitting_mm_per_s": -1.04, "Vzz_1e21_V_per_m2": 12.5, "asymmetry": 0.03, "Vzz_axis": "along c"}}}, "ground_state": {"method": "r²SCAN", "program": "dft", "energy_above_hull_meV_per_atom": 62, "magnetic_order": "none"}, "notes_on_the_results": {"notes": ["By Löwdin's projections, Sn's valence shell holds 1.44 s and 2.91 p electrons, of which the p orbital along the axis of Vzz holds 0.85 electrons, and the two across it 1.03 each on average. These counts move charge from anions to cations, so they compare only between sites with like neighbours, and to about 0.03 electron. In our tests an imbalance of under 0.2 electron followed the gradient poorly. In a few test crystals an s electron was worth about +3.6 mm/s of shift, and a p electron −0.4."]}, "run_times": {"this_property": ["r²SCAN single point with electric field gradients, 2 runs (5 atoms): 53 s (1,600 k-points) and 88 s (3,200 k-points) on 4 vCPUs (Intel Xeon).", "r²SCAN single point (5 atoms, 864 k-points): 26 s on 4 vCPUs (Intel Xeon).", "Together these used 11 vCPU-minutes."]}}